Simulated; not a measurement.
{"formula": "Ba3Zr2MoO9", "space_group": "C2/m", "property": "dielectric response", "method": {"name": "r²SCAN+U (U = 2.7 eV on Mo) finite displacements for the vibrations and the Born charges, by forces and Berry phases, and HSE06 perturbation theory for the electronic permittivity, at 0 K, in its magnetic order", "program": "dft", "known_error": "In our tests of this method on magnetic insulators in which HSE06 gave a value, most of them with a U, the electronic permittivity was typically 5% from the measured one (12 crystals, whose mean errors reached 10%), and the static one typically 7% (15, many measured at room temperature, whose mean errors reached 21%), but no tested crystal had a moment on a 4d or 5d metal."}, "notes": ["Perturbation theory here doesn't take r²SCAN with spin, so the electronic permittivity is HSE06's, on the same structure.", "The indices and the reflectance, at normal incidence, hold well below the gap and above the vibrations, and the polarisability is by Clausius and Mossotti's relation. A single permittivity is a mean over directions, and the single index and the reflectance follow from the mean electronic permittivity. The principal indices are listed lowest first, and the birefringence is their spread.", "Tensors have x along a and y in the plane of a and b, and a Born tensor is that of the atom at its site's listed position, with a row for each direction of the field. An element's sites are numbered in the structure's order.", "The listed frequencies are harmonic, at Γ and transverse, with each degenerate set given once. Stability away from Γ wasn't calculated.", "The remaining notes are on the crystal's structure and ground state.", "The gap in r²SCAN+U may be too narrow, but a U on Mo or W can also open a gap in a crystal that is really a metal.", "r²SCAN+U can choose the wrong magnetic order, or give one to a crystal that really has none.", "With a U, an order of the d orbitals can distort a crystal far more than it really does."], "caution": "Some of these results are doubtful; see the notes after them.", "values": {"static_permittivity": 36.6, "electronic_permittivity": 4.77, "ionic_permittivity": 31.8, "refractive_index": 2.18, "principal_refractive_indices": [2.172, 2.186, 2.194], "birefringence": 0.022, "reflectance_below_the_gap": 0.138, "electronic_polarisability_Å3_per_formula_unit": 28.8, "static_permittivity_tensor": [[31.5, 0, 7.5], [0, 42.1, 0], [7.5, 0, 36.1]], "electronic_permittivity_tensor": [[4.81, 0, 0.02], [0, 4.78, 0], [0.02, 0, 4.72]], "born_charges_e": [{"site": "Ba1", "mean": 2.76, "tensor": [[2.69, 0, 0.08], [0, 2.65, 0], [-0.01, 0, 2.93]]}, {"site": "Ba2", "mean": 2.74, "tensor": [[2.75, 0, -0.01], [0, 2.81, 0], [0.04, 0, 2.65]]}, {"site": "Zr", "mean": 6.28, "tensor": [[6.19, 0, 0.04], [0, 6.28, 0], [0.08, 0, 6.38]]}, {"site": "Mo", "mean": 5.29, "tensor": [[4.74, 0, 0.83], [0, 6.01, 0], [0.83, 0, 5.12]]}, {"site": "O1", "mean": -3.0, "tensor": [[-3.8, 0, 1.22], [0, -2.1, 0], [1.4, 0, -3.11]]}, {"site": "O2", "mean": -2.98, "tensor": [[-2.43, 0.75, -0.68], [0.78, -3.4, 1.15], [-0.76, 1.26, -3.11]]}, {"site": "O3", "mean": -2.73, "tensor": [[-3.69, 0, 1.28], [0, -1.84, 0], [1.18, 0, -2.66]]}, {"site": "O4", "mean": -2.91, "tensor": [[-2.32, -0.91, -0.85], [-0.9, -3.56, -1.26], [-0.82, -1.21, -2.86]]}], "infrared_active_frequencies_cm-1": [92, 99, 100, 117, 117, 125, 132, 143, 143, 196, 198, 248, 252, 253, 262, 280, 290, 313, 356, 362, 403, 488, 501, 501, 536, 539, 784], "permittivity_that_each_adds": [0.18, 0.02, 0.01, 4.94, 5.01, 2.78, 0.16, 0.16, 0.15, 4.47, 4.45, 1.42, 1.71, 1.53, 0.03, 1.14, 0.35, 0.89, 0.04, 0.01, 0.0, 0.72, 0.77, 0.78, 0.06, 0.02, 0.0], "other_optical_frequencies_cm-1": [96, 96, 97, 140, 152, 156, 267, 275, 283, 324, 348, 396, 528, 579, 764], "highest_polar_longitudinal_frequency_cm-1": 785}, "structure": {"cell": {"a": 10.247, "b": 5.866, "c": 7.218, "beta": 90.68}, "sites": [["Ba", "2a", 0, 0, 0], ["Ba", "4i", 0.3328, 0, 0.6645], ["Zr", "4i", 0.3329, 0, 0.1695], ["Mo", "2c", 0, 0, 0.5], ["O", "2b", 0, 0.5, 0], ["O", "4e", 0.25, 0.25, 0], ["O", "4i", 0.169, 0, 0.3353], ["O", "8j", 0.0794, 0.2444, 0.6632]], "relaxed_in": "r²SCAN+U (U = 2.7 eV on Mo)", "starting_structure": "a calculated one from the Alexandria database"}, "ground_state": {"method": "r²SCAN+U", "program": "dft", "energy_above_hull_meV_per_atom": 1, "magnetic_order": "antiferromagnetic"}, "notes_on_the_results": {"notes": ["Of the 31.8 that the ions add to the mean permittivity, 5.01 comes from the vibration at 117 cm⁻¹ (kinetic energy 48% Ba, 33% O and 11% Zr), 4.94 from that at 117 cm⁻¹ (48% Ba, 33% O and 12% Zr) and 4.47 from that at 196 cm⁻¹ (70% O and 24% Zr). The lowest vibration that adds 0.1 or more is at 92 cm⁻¹ (95% Ba), and adds 0.18. The polar vibrations' mean frequency, weighted by what each adds and taken over inverse squares, is 157 cm⁻¹.", "The lowest optical vibration's kinetic energy is 95% Ba, and the highest one's 98% O.", "Where the gap without exact exchange is narrow or closed, as it is here, HSE06's electronic permittivity can be far off.", "The structure's symmetry forbids piezoelectricity.", "For comparison, the crystal was relaxed again and calculated wholly in PBEsol, with a U of 4.38 eV on Mo. Its volume there is 1.9% smaller. Its gap on the k-mesh is then 0.92 eV. That gives a mean electronic permittivity of 5.46 and a static one of 40.6, with the lowest vibration at 88 cm⁻¹. That relaxation, and any run in PBEsol with phonons or Berry phases, count in this record's times, but not in its values.", "The remaining notes are on the crystal's structure and ground state.", "The crystal's relaxation began in space group P-3m1 with 15 atoms in the primitive cell, and didn't keep that symmetry."]}, "run_times": {"this_property": ["r²SCAN+U finite-difference Γ-point phonons with their ground state (30 atoms, 60 k-points, spin-polarised): 34 min on 16 vCPUs (AMD EPYC).", "r²SCAN+U single point with Berry-phase polarisation, 28 runs (30 atoms, 7×7×7 k-mesh, spin-polarised): 81 s to 6.7 min each on 16 vCPUs, summing to 2.0 h.", "HSE06 single point (30 atoms, 24 k-points, spin-polarised): 14 min on 16 vCPUs (AMD EPYC).", "HSE06 DFPT permittivity and Born charges with their ground state (30 atoms, 24 k-points, spin-polarised): 1.7 h on 32 vCPUs (AMD EPYC).", "PBEsol+U single point, 2 runs (30 atoms, 24 k-points, spin-polarised): 33 to 38 s each on 4 vCPUs (AMD EPYC).", "PBEsol+U single point, 2 runs (30 atoms, spin-polarised): 18 s (108 k-points) and 24 s (128 k-points) on 16 vCPUs (AMD EPYC).", "PBEsol+U search for the lowest filling of the orbitals (30 atoms, 9 k-points, spin-polarised, light settings): 1.8 min on 4 vCPUs (AMD EPYC).", "PBEsol+U relaxation, 2 runs (30 atoms, spin-polarised): 12 s (45 k-points, 2 steps) and 26 s (24 k-points, 7 steps) on 16 vCPUs (AMD EPYC).", "PBEsol+U single point with band energies, 3 runs (30 atoms, 108 k-points, spin-polarised): from 26 s (bands at 20 k-points) to 47 s (bands at 102 k-points) on 16 vCPUs (AMD EPYC), summing to 1.7 min.", "PBEsol+U DFPT Γ-point phonons, permittivity and Born charges with their ground state (30 atoms, 60 k-points, further k-points of its own for the field's response, spin-polarised): 7.8 min on 16 vCPUs (AMD EPYC).", "Together these used 103 vCPU-hours."]}}